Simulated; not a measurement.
{"formula": "RaPuCl6", "space_group": "R-3", "property": "refractive index and optical absorption", "method": {"name": "r²SCAN+rVV10 by independent particles, moved to HSE06's gap, without excitons, local fields, phonons or spin–orbit coupling", "program": "dft", "known_error": "We have no test on magnets, and in our tests on 54 other crystals with direct gaps over 1.2 eV, it missed the refractive index measured below the gap by 3% on average."}, "notes": ["Spin–orbit coupling, which is left out, splits a partly filled f shell, and may change the gap and this spectrum markedly.", "The onsets share the error of HSE06's gap. We have no test on such magnets, and in our tests on four magnetic dioxides of actinides HSE06 missed the measured gap by 0.3 eV on average.", "The remaining notes are on the crystal's structure and ground state.", "Nearly all the compounds of Ra from which the hull is built are copies of like elements' compounds, so a missing competing phase is likelier than usual.", "A partly filled 5f shell has several states in r²SCAN, and a calculation can end in one that is up to 0.1 eV per atom above the lowest, with another gap and another ranking of the magnetic orders.", "r²SCAN puts the filled 5f levels of plutonium too high and the empty ones too low, so the real gap may be much wider than r²SCAN's, as it was by 1.5 to 2 eV in our tests of three dioxides.", "r²SCAN+rVV10 can choose the wrong magnetic order, or give one to a crystal that really has none."], "caution": "Some of these results are doubtful; see the notes after them.", "structure": {"cell": {"a": 6.761, "c": 19.692}, "sites": [["Ra", "3a", 0, 0, 0], ["Pu", "3b", 0, 0, 0.5], ["Cl", "18f", 0.0612, 0.3348, 0.4214]], "relaxed_in": "r²SCAN+rVV10", "starting_structure": "a guess, made by putting other elements into another crystal's structure, with its cell estimated from like compounds, by learned potentials and a fit to DFT's volumes"}, "values": {"refractive_index_at_long_wavelengths": 1.77, "electronic_permittivity": 3.12, "refractive_index_at_589_nm": 1.81, "refractive_index_at_589_nm_by_polarisation": {"across c": 1.8, "along c": 1.83}, "birefringence_at_long_wavelengths": 0.026, "birefringence_at_589_nm": 0.034, "abbe_number": 22, "onset_of_direct_absorption_at_1_per_μm_eV": 2.94, "onset_above_band_gap_eV": 0.11, "onset_of_direct_absorption_at_10_per_μm_eV": 4.01, "direct_absorption_at_589_nm_per_μm": 0, "efficiency_of_an_ideal_solar_cell_0.5_μm_thick_by_direct_absorption_percent": 3.0}, "ground_state": {"method": "r²SCAN+rVV10", "program": "dft", "energy_above_hull_meV_per_atom": 52, "magnetic_order": "ferromagnetic", "kind_of_order_is_decided_in_this_method": false}, "notes_on_the_results": {"notes": ["Every transition is moved up by 1.65 eV, which makes the least direct gap 2.93 eV, as in HSE06. The band gap in HSE06 is 2.83 eV, and without phonons nothing is absorbed between the two.", "The transition across r²SCAN+rVV10's least direct gap, at Γ, is forbidden or nearly so: its Kane energy 2|p|²/m is under 0.01 eV. No transition at that point up to 3.0 eV higher has a mean Kane energy of 1 eV.", "Some polarisation reaches 1 per μm at 2.93 eV, and at 3.51 eV all of them do, a spread of 0.58 eV. By axis, it is first reached at 3.48 eV across c and 2.93 eV along c. In between, the strongest absorption falls back to 0.11 per μm, at 3.40 eV.", "Up to 10 eV, the mean ε₂, smoothed by 0.1 eV, has 5 peaks, of which the lowest in energy and the most prominent are 1.1 at 4.1 eV, 2.0 at 6.1 eV, 2.9 at 7.2 eV and 3.5 at 8.8 eV.", "Sunlight (AM1.5G) offers 2.8 mA/cm² above the band gap of 2.83 eV, of which a film 500 nm thick on a mirror, with no reflection at its front, absorbs 1.3 by direct transitions. With only the radiative loss of a perfect absorber with that gap, a film's efficiency would be 3.0%. That is as uncertain as the absorption near the edge.", "The shift exceeds the gap that it corrects, so the strength of the absorption near the edge is uncertain. Where that absorption is strong, the index is uncertain too, even at long wavelengths. In a magnet one shift for all transitions is crude, and those within an ion's own shell, which colour many such crystals, are missing. With Pu, spin–orbit coupling could lower the edge by anything from almost nothing to about 1.2 eV, and no value from this spectrum is corrected for that. If p, d or f levels of Pu form a band edge, spin–orbit coupling mixes them, which can brighten a weak or forbidden transition, though not one that parity forbids, and can shrink the spread between polarisations. r²SCAN+rVV10 misplaces the f levels of Pu, so the transitions from or to them are unreliable.", "The remaining notes are on the crystal's structure and ground state.", "The ground state's moments on plutonium are the spins alone, without the orbital moments that spin–orbit coupling brings. The real moments on plutonium, and their order, may be quite different, or they may vanish.", "The magnetic order is undecided, since the lowest states are too close to rank with confidence.", "The gap depends on the order: in r²SCAN+rVV10 and on the same k-points, another state, with opposed spins and no net moment, has a gap that is 0.08 eV wider."]}, "run_times": {"this_property": ["HSE06 single point with band energies, 2 runs (8 atoms, 3×3×3 k-mesh, bands at 3 k-points, spin-polarised): 3.1 to 4.0 min each on 16 vCPUs (Intel Xeon).", "PBEsol+U single point, 2 runs (8 atoms, 16 k-points, spin-polarised): 6 to 10 s each on 4 vCPUs (Intel Xeon).", "PBEsol+U search for the lowest filling of the orbitals (8 atoms, 16 k-points, spin-polarised, light settings): 1.9 min on 4 vCPUs (Intel Xeon).", "r²SCAN+rVV10 single point with independent-particle optics, 2 runs (8 atoms, 196 k-points, spin-polarised): 41 s (1 k-point for the optics, 31 empty bands) and 2.8 min (63 empty bands, k·p interpolation between the k-points) on 16 vCPUs (Intel Xeon).", "Together these used 3.0 vCPU-hours."]}}